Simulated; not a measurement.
{"formula": "CaGd4ON4", "space_group": "I4/m", "property": "magnetic ordering temperature, exchange couplings and magnons", "method": {"name": "r²SCAN fit to collinear orders' energies, with a classical Monte Carlo", "program": "The DFT code and UppASD 6.0.2", "known_error": "Our tests had too few crystals with such spins to give its error."}, "notes": ["The couplings are from the energies of collinear orders, with the relaxed crystal held. 22 runs were made, in cells of up to 20 atoms. The k-meshes have 72 to 160 points.", "The Curie–Weiss temperature is much rougher than an ordering temperature, and can have the wrong sign where couplings compete.", "A coupling's neighbours are the number of such pairs that an atom of its first site has, on average.", "With the same couplings, quantum spins S would have mean-field and Curie–Weiss temperatures (S + 1)/S times as large as these classical ones.", "The model leaves out the spins' dipolar energy, which matters where they order at a few kelvin.", "The remaining notes are on the crystal's structure and ground state.", "r²SCAN can choose the wrong magnetic order, or give one to a crystal that really has none."], "caution": "The crystal's structure or ground state is in some doubt; see the notes after the results.", "structure": {"cell": {"a": 7.84, "c": 4.945}, "sites": [["Ca", "2a", 0, 0, 0], ["Gd", "8h", 0.1969, 0.3969, 0], ["O", "2b", 0, 0, 0.5], ["N", "8h", 0.1033, 0.6927, 0]], "relaxed_in": "r²SCAN", "starting_structure": "a calculated one, made by putting other elements into a structure from the Materials Project or the Crystallography Open Database and relaxing it with the learned potential PET-OMat"}, "values": {"curie_temperature_K": 30, "mean_field_temperature_K": 40, "curie_weiss_temperature_K": 40, "model_keeps_the_order": true, "magnon_bandwidth_meV": 4.7, "spin_wave_stiffness_meV_Å2": 5.9, "exchange_stiffness_pJ_per_m": 0.44, "mean_spins_with_what_they_induce_μB": {"Gd": 7.0}, "chief_couplings": [{"pair": "Gd–Gd", "distance_Å": 3.49, "neighbours": 2, "J_meV": 1.76}, {"pair": "Gd–Gd", "distance_Å": 3.49, "neighbours": 4, "J_meV": 1.22}, {"pair": "Gd–Gd", "distance_Å": 3.49, "neighbours": 1, "J_meV": 0.68}, {"pair": "Gd–Gd", "distance_Å": 3.55, "neighbours": 2, "J_meV": 0.28}, {"pair": "Gd–Gd", "distance_Å": 4.91, "neighbours": 2, "J_meV": 0.1}, {"pair": "Gd–Gd", "distance_Å": 4.94, "neighbours": 2, "J_meV": 0.25}, {"pair": "Gd–Gd", "distance_Å": 6.05, "neighbours": 2, "J_meV": -0.04}, {"pair": "Gd–Gd", "distance_Å": 6.07, "neighbours": 4, "J_meV": -0.02}, {"pair": "Gd–Gd", "distance_Å": 6.95, "neighbours": 1, "J_meV": 0.05}, {"pair": "Gd–Gd", "distance_Å": 6.97, "neighbours": 4, "J_meV": 0.04}]}, "ground_state": {"method": "r²SCAN", "program": "dft", "energy_above_hull_meV_per_atom": 36, "magnetic_order": "ferromagnetic"}, "notes_on_the_results": {"notes": ["They are fitted to E = −Σ J e·e over pairs of unit vectors, so a positive J favours parallel spins. There are 15 couplings, out to 7.0 Å, which take in those of longer bonds. Of the couplings, 5 are too small to tell from none, and taken as none. The fit misses the energies by 0.03 meV per spin, where those energies span 8.3 meV per spin.", "All of one atom's couplings add up to: Gd +10.4 meV.", "In the model this order is stable against every small turn, so no spiral, canting or other order lies lower.", "The magnons are from linear spin-wave theory without anisotropy. Their stiffness is the geometric mean of three principal values that run from 4.7 to 9.3 meV Å².", "The remaining notes are on the crystal's structure and ground state.", "The gap depends on the magnetic order: on the k-points of the final runs in r²SCAN, an order with opposed spins at +2.3 meV per Gd has a gap about 0.4 eV wider than the given order's.", "In r²SCAN, a gap as narrow as this crystal's is often half the real one, or less."]}, "run_times": {"this_property": ["r²SCAN single point, 6 runs (spin-polarised): from 12 s (10 atoms, 160 k-points) to 45 s (20 atoms, 72 k-points) on 4 vCPUs (Intel Xeon), summing to 2.6 min.", "r²SCAN single point, 16 runs (20 atoms, spin-polarised): from 14 s to 73 s (both of those: 72 k-points) on 16 vCPUs, summing to 9.1 min.", "UppASD, classical Heisenberg Monte Carlo temperature scan with the model's ground state and spin waves (4 spins and 48 couplings per cell, supercells of some thousands of spins): 21 s on 16 vCPUs (AMD EPYC).", "Together these used 2.7 vCPU-hours."]}}